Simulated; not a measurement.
{"formula": "Hf2Ni2P3", "space_group": "C2/m", "property": "plasma frequency and Fermi velocity", "method": {"name": "r²SCAN", "program": "The DFT code and BoltzTraP2 26.3.1", "known_error": "In our tests on 28 metals, its plasma frequencies missed the measured ones by 13% in the median and were mostly too high, most of all in the magnets Fe and FeSn, at 1.7 and 2.6 times the measured."}, "notes": ["BoltzTraP2 interpolated the bands from 765 irreducible k-points. The sums over the Fermi surface are at 300 K, without spin–orbit coupling. The plasma frequency is Drude's, unscreened. All electrons are taken to have one mean free path λ, which isn't calculated. Correlations that make electrons heavier are left out."], "values": {"plasma_frequency_eV": 2.58, "rms_fermi_velocity_1e5_m_per_s": 3.16, "resistivity_times_mean_free_path_1e-16_ohm_m2": 25.9, "lowest_plasma_frequency_eV": 2.51, "highest_plasma_frequency_eV": 2.62, "resistivity_times_mean_free_path_along_best_axis_1e-16_ohm_m2": 24.0, "resistivity_times_mean_free_path_along_worst_axis_1e-16_ohm_m2": 27.0}, "structure": {"cell": {"a": 13.324, "b": 3.621, "c": 10.246, "beta": 123.47}, "sites": [["Hf", "4i", 0.0999, 0, 0.4485], ["Hf", "4i", 0.2397, 0, 0.8473], ["Ni", "4i", 0.0904, 0, 0.1669], ["Ni", "4i", 0.4503, 0, 0.1862], ["P", "4i", 0.1086, 0, 0.9653], ["P", "4i", 0.3353, 0, 0.6823], ["P", "4i", 0.4048, 0, 0.3618]], "relaxed_in": "r²SCAN", "starting_structure": "a calculated one from the Alexandria database"}, "ground_state": {"method": "r²SCAN", "program": "dft", "energy_above_hull_meV_per_atom": 37, "magnetic_order": "none"}, "notes_on_the_results": {"notes": ["The plasma frequency is 2.62 eV along b, 2.61 at 9° from c and 2.51 at 9° from the normal to the bc plane, with a root mean square of 2.58. On their own k-mesh, these sums have 0.38 states per eV and atom at the Fermi level.", "The resistivity times λ is 24.0 × 10⁻¹⁶ Ω m² at 10° from the normal to the ab plane, 26.9 along b and 27.0 at 10° from a, with a harmonic mean of 25.9."]}, "run_times": {"this_property": ["r²SCAN single point with band energies, 5 runs (14 atoms, 216 k-points): from 15 s (bands at 125 k-points) to 36 s (bands at 320 k-points) on 16 vCPUs (AMD EPYC), summing to 2.3 min.", "BoltzTraP2, band interpolation and Boltzmann transport, 3 runs (14 atoms, 5 bands): from 4 s (125 irreducible k-points) to 5 s (765 irreducible k-points) on 4 vCPUs (AMD EPYC), summing to 13 s.", "Together these used 37 vCPU-minutes."]}}